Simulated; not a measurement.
{"title": "Next cycle's ligand exchange, on α-cristobalite SiO₂(101) with 4.9 single silanols per nm²: first GeCl₄ binds at O–H and loses Cl as HCl; then H₂O replaces the grafted group's Cl with OH, releasing HCl (three times); and in this step Sn(NMe₂)₄ binds at the grafted group's O–H and loses NMe₂ as HNMe₂", "sort": "next cycle's ligand exchange", "process": "Steps of this sort occur in a precursor's half-cycle of atomic layer deposition. These molecules and this surface are one of many combinations that were calculated for comparison, and need not be a working process.", "equation": "Ge–O–H* + Sn(NMe₂)₄ → Ge–O–Sn(NMe₂)₃* + HNMe₂", "notation": "A star marks what is bound to the surface. The atoms before a grafted atom count the surface's hydrogens that its ligands have taken, and it may be bonded to more. NMe₂ is dimethylamido.", "surface": "α-cristobalite SiO₂(101) with 4.9 single silanols per nm², carrying the product of O–H* + GeCl₄ → O–GeCl₃* + HCl, and then of O–GeCl₃* + H₂O → O–GeCl₂(OH)* + HCl, and then of O–GeCl₂(OH)* + H₂O → O–GeCl(OH)₂* + HCl, and then of O–GeCl(OH)₂* + H₂O → O–Ge(OH)₃* + HCl. Its Ge atom is bonded to one O of the face's own", "molecules": ["GeCl₄, germanium tetrachloride", "H₂O, water", "Sn(NMe₂)₄, tetrakis(dimethylamido)tin (TDMASn)", "HNMe₂, dimethylamine"], "series": [{"series": "on α-cristobalite SiO₂(101) with 4.9 single silanols per nm²: first GeCl₄ binds at O–H and loses Cl as HCl; then H₂O replaces the grafted group's Cl with OH, releasing HCl (three times); and in this step M(NMe₂)₄ binds at the grafted group's O–H and loses NMe₂ as HNMe₂", "what_changes": "the central atom M", "here": "Sn"}, {"series": "on α-cristobalite SiO₂(101) with 4.9 single silanols per nm², at a grafted M–OH: Sn(NMe₂)₄ binds at O–H and loses NMe₂ as HNMe₂", "what_changes": "the hydroxide or amide that is grafted beneath", "here": "Ge(OH)₃"}], "method": {"slab": "The slab was cut from the bulk crystal, with two sheets of tetrahedra. Its lowest layers are held at the bulk's places, and their cut bonds are capped with H. Its top was annealed with the learned potential PET-MAD-S 1.6, and r²SCAN+rVV10 then chose among several forms. The cell has r²SCAN+rVV10's own lattice constants. For this record DFT relaxed all but the 40 held atoms of the slab's 118 (GeSi₃₂H₁₈O₆₇), in a periodic cell of 12.86 by 12.86 Å at 99° (1.63 nm²) that is 27.5 Å high. Any DFT that went into making the slab beforehand, as for its lattice constants, was done in our DFT code, another plane-wave PAW code.", "dft": "Plane-wave PAW DFT in VASP 6.6.1, with a cutoff of 500 eV, the Γ point alone, Gaussian smearing of 0.01 eV and a dipole correction. Each gas is one molecule in a box, at the same cutoff. The PAW datasets are VASP's C_GW_new, Ge_d, H_GW, N_GW_new, O_GW_new, Si and Sn_d, whose projectors are applied in real space on slabs. Structures were converged on r²SCAN+rVV10's own forces, to 0.03 eV/Å unless a doubt says otherwise, by our optimiser, in which a learned potential only chooses the next point. Each energy is then a single point from a fresh start, with its total moment held at a whole number. Where a closed shell on a slab had orbitals that polarise easily, or a narrow gap, a start with opposed moments was tried too, and a triplet if that won, if the gap was narrow or, in r²SCAN+rVV10, if one atom had filled and empty levels close together. A molecule with a small gap was tried at other total moments. Other methods began from r²SCAN+rVV10's moments, and on a slab kept an open shell's total. The lowest state is given, and that search can miss a lower one. The values in HSE06-D3(BJ), rev-vdW-DF2 and RPBE are such single points on r²SCAN+rVV10's structures, and not those methods' own minima or saddles. RPBE has no dispersion term, so can put a state that dispersion binds, as it does a large adsorbed molecule, far too high. Short launches in RPBE start each run, seed its spins, and print the charges of r²SCAN+rVV10's orbitals, which they then hold still. Their energies and forces, of which VASP can warn, aren't used.", "search": "Paths were searched with the potential PET-MAD (PET-MAD-S 1.6, learned from r²SCAN without spin), with D3(BJ) added. From 8 choices of reacting atoms it relaxed 224 poses with the bonds half made, tried to climb from 32 of them to saddles, and drove the bonds from 20 other starts, and found 45 paths, repeats included. The choices were of these sorts: at an OH bonded to one Ge, with that group's own hydrogen; at an OH bonded to one Ge, with the proton of a neighbour, an OH bonded to one Ge. A second learned potential made 192 further searches for saddles and relaxed 200 poses of the adsorbed gas. 7 of the lowest paths were then tried in DFT. The record gives one that runs downhill from the gas if there is one, and otherwise the lowest, preferring those without side reactions. Each saddle has a negative curvature in DFT, and was followed down on both sides. A lower path, or another reaction altogether, may exist. Any barrier between the gas and the path's start wasn't searched for in DFT.", "zero_point_terms": "They are harmonic, from the vibrations of 16 atoms at and around the reacting bonds, with all the others held. Each is for r²SCAN+rVV10's own states, and needn't suit a method whose value is between others. None is given for a value whose free molecule isn't wholly among those atoms. DFT's are from central differences of 0.03 Å, which soften the turning of an X–H, so that a free H₂'s or HF's reads up to about 200i cm⁻¹. "}, "known_errors": ["This sort of step missed our check against measurements. Against 4 measured apparent activation energies, of silanes with silica's OH and of water with Al–CH₃, with zero-point terms added, r²SCAN+rVV10 was off by 0.27 eV on average (31% of their mean size), and too low in 2. On the same structures the error was 0.26 eV (30%) in HSE06-D3(BJ), 0.28 eV (33%) in rev-vdW-DF2, 0.48 eV (56%) in RPBE. Of 5 differences over 0.3 eV between those cases, r²SCAN+rVV10 had the right sign in 3, and was off by 0.45 eV (55%) on average. One reference was measured in supercritical CO₂, and one is our slope through two measured rates. No barrier of a metal precursor, or on a nitride, was checked. As a rough test of energies, one molecule's ligand exchanges in r²SCAN+rVV10 released this share of a whole cycle's measured heat, which includes the film's condensation: 72% for Al₂O₃. These checks, and any counts of repeated searches, are from calculations in our DFT code, another code. On our DFT code's structures for 81 cases, VASP's barriers and energies differed from that code's by a mean 0.016 eV in r²SCAN+rVV10 (1.4% of their mean size), by 0.009 eV or less in HSE06-D3(BJ) and RPBE (under 1%), and by 0.031 eV in rev-vdW-DF2 (3%). In the 38 quickest of 64 cases that were repeated whole, r²SCAN+rVV10's values differed by a median 0.013 eV (1%). But three of those searches ended with another path or site, and had values up to fourfold, or 1.5 eV, apart.", "In 97 random steps of this kind, searched with one potential, a second search with twice the tries found a path more than 0.1 eV lower, or one with no barrier, in 16, where barriers averaged 0.9 eV. Three slower ones hadn't ended, and neither search can find a mechanism that wasn't among its routes.", "In our DFT code, a finer k-mesh moved barriers and reaction energies by under 0.01 eV on average (under 1%), and by 0.17 eV at most.", "Energies are electronic ones, extrapolated to no smearing, with no zero-point, thermal or entropy terms and no spin–orbit coupling. They hold for this slab and coverage, and the slab's size wasn't varied for this case."], "reacting_bonds": {"site_and_mechanism": "at an OH bonded to one Ge, with that group's own hydrogen", "bonds_to_form": ["H116–N121", "Sn119–O115"], "bonds_to_break": ["O115–H116"], "bonds_free_to_break_or_stay": ["Sn119–N121"]}, "outcome": "One saddle was found on the path. The path's largest rise is from the path's end to the products apart.", "values": [{"quantity": "barrier", "definition": "The energy of the saddle less that of the path's start.", "eV": {"r²SCAN+rVV10": 0.29, "HSE06-D3(BJ)": 0.37, "rev-vdW-DF2": 0.31, "RPBE": 0.54}, "agreement": "The slab's 3 methods with dispersion span 0.08 eV, or 28% of r²SCAN+rVV10's value.", "zero_point_term_to_add_eV": {"r²SCAN+rVV10": 0.0}}, {"quantity": "saddle's energy from the gas", "definition": "The energy of the saddle less that of the reactants apart. It's negative where the saddle lies below the gas's level.", "eV": {"r²SCAN+rVV10": -1.36, "HSE06-D3(BJ)": -1.21, "rev-vdW-DF2": -1.28, "RPBE": 0.56}, "agreement": "The slab's 3 methods with dispersion agree on the sign, and span 0.15 eV, or 11% of r²SCAN+rVV10's value. RPBE, without dispersion, has the opposite sign to r²SCAN+rVV10."}, {"quantity": "reverse barrier", "definition": "The energy of the saddle less that of the path's end.", "eV": {"r²SCAN+rVV10": 0.53, "HSE06-D3(BJ)": 0.49, "rev-vdW-DF2": 0.42, "RPBE": 0.63}, "agreement": "The slab's 3 methods with dispersion span 0.11 eV, or 21% of r²SCAN+rVV10's value.", "zero_point_term_to_add_eV": {"r²SCAN+rVV10": -0.08}}, {"quantity": "largest rise", "definition": "Each method's own largest rise from one state to a later one, between the reactants and the products, among the states that it calculated. In r²SCAN+rVV10 it's from the path's end to the products apart.", "eV": {"r²SCAN+rVV10": 0.65, "HSE06-D3(BJ)": 0.5, "rev-vdW-DF2": 0.54, "RPBE": 0.56}, "agreement": "The slab's 3 methods with dispersion span 0.15 eV, or 23% of r²SCAN+rVV10's value.", "zero_point_term_to_add_eV": {"r²SCAN+rVV10": -0.1}}, {"quantity": "adsorption energy", "definition": "The energy of the path's start less that of the reactants apart. It's negative where the gas binds, before it reacts. Only places near the reacting sites were searched.", "eV": {"r²SCAN+rVV10": -1.65, "HSE06-D3(BJ)": -1.58, "rev-vdW-DF2": -1.59, "RPBE": 0.02}, "agreement": "The slab's 3 methods with dispersion agree on the sign, and span 0.07 eV, or 4% of r²SCAN+rVV10's value."}, {"quantity": "reaction energy", "definition": "The energy of the products apart less that of the reactants apart. It's negative where the step releases energy. The surface after was relaxed from this path's end, and may not be in its lowest form.", "eV": {"r²SCAN+rVV10": -1.25, "HSE06-D3(BJ)": -1.2, "rev-vdW-DF2": -1.16, "RPBE": -0.36}, "agreement": "The slab's 3 methods with dispersion agree on the sign, and span 0.09 eV, or 7% of r²SCAN+rVV10's value. RPBE, without dispersion, has the same sign as r²SCAN+rVV10."}, {"quantity": "reaction energy to the lowest product found", "definition": "The same equation's energy, to the lowest product of a separate search over sites and conformers, which a learned potential proposed and DFT relaxed. No path to that product was calculated. This case's series take this value. Its route or site, before it relaxed: at an OH bonded to one Ge, with the proton of a neighbour, an OH bonded to one Ge. In it O113 is bonded to H118 and Ge112; O117 is bonded to Ge112 and Sn119; H118 is bonded to O113; Sn119 is bonded to O117, N148, N139 and N121.", "eV": {"r²SCAN+rVV10": -1.44, "HSE06-D3(BJ)": -1.44, "rev-vdW-DF2": -1.36, "RPBE": -0.62}, "agreement": "The slab's 3 methods with dispersion agree on the sign, and span 0.08 eV, or 6% of r²SCAN+rVV10's value. RPBE, without dispersion, has the same sign as r²SCAN+rVV10."}, {"quantity": "reaction energy before anything leaves", "definition": "The energy of the path's end less that of the reactants apart.", "eV": {"r²SCAN+rVV10": -1.89, "HSE06-D3(BJ)": -1.7, "rev-vdW-DF2": -1.7, "RPBE": -0.07}, "agreement": "The slab's 3 methods with dispersion agree on the sign, and span 0.19 eV, or 10% of r²SCAN+rVV10's value. RPBE, without dispersion, has the same sign as r²SCAN+rVV10."}, {"quantity": "desorption energy of what leaves", "definition": "The energy of the products apart less that of the path's end. It includes the surface's relaxation afterwards, and no barrier to it was searched for.", "eV": {"r²SCAN+rVV10": 0.65, "HSE06-D3(BJ)": 0.5, "rev-vdW-DF2": 0.54, "RPBE": -0.29}, "agreement": "The slab's 3 methods with dispersion agree on the sign, and span 0.15 eV, or 23% of r²SCAN+rVV10's value. RPBE, without dispersion, has the opposite sign to r²SCAN+rVV10.", "zero_point_term_to_add_eV": {"r²SCAN+rVV10": -0.1}}], "notes": ["The first path began above the adsorbed complex, and had its top at -1.25 eV from the reactants apart in r²SCAN+rVV10. So the potential also drove the step's bonds from that complex, and DFT tried the lowest of those paths. This record gives the second path. The first's last energy is -1.16 eV.", "No rate is given, since the barrier or the vibrations that were calculated don't support one.", "HSE06-D3(BJ)'s exact exchange is on VASP's coarser grid (PRECFOCK = Fast). "], "states": {"about": "All of these are r²SCAN+rVV10's, unless a key names another method. An atom's number is its place in the cell, and a bonded neighbour is any atom within about 1.3 times the sum of the covalent radii, which at a saddle can be a mere contact. Energies count from the surface before the step, with any arriving gas far away. An imaginary wavenumber is from DFT's curvature along a direction that the optimiser's model gave, so its size is roughly a lower limit. Stiff vibrations are the harmonic ones above 1300 cm⁻¹, of the atoms around the reacting bonds alone. A slab's gap and edges are those of the whole thin slab at its k-points, surface states and underside included, so they aren't the material's own. Where a molecule has no bound empty level, its LUMO is a state of its box. The dipole is the whole cell's, and is positive where its positive end is on top. Bader's charges are from VASP's smooth valence density, in basins that critic2 found, and in tests lay up to 0.23 e from those of our DFT code (about 6% of Si's, and 10% of H's). ", "in_order": [{"state": "the surface before the step", "is": "a minimum", "lengths_Å": {"O115–H116": 0.96}, "stiff_vibrations_per_cm": [3807], "bonded_neighbours_Å": {"O115": "H116 0.96, Ge112 1.74", "H116": "O115 0.96"}, "bader_charges_e": {"O115": -1.24, "H116": 0.65}, "gap_eV": {"r²SCAN+rVV10": 6.47, "HSE06-D3(BJ)": 7.57}, "band_edges_from_the_vacuum_eV": {"r²SCAN+rVV10": {"highest_filled": -8.07, "lowest_empty": -1.61}, "HSE06-D3(BJ)": {"highest_filled": -9.0, "lowest_empty": -1.44}}, "dipole_e_Å": 0.05}, {"state": "the arriving gas", "is": "a molecule of SnC₈H₂₄N₄", "lengths_Å": {"Sn119–N121": 2.04}, "bonded_neighbours_Å": {"Sn119": "N121 2.04, N148 2.04, N130 2.04, N139 2.04", "N121": "C122 1.45, C120 1.45, Sn119 2.04"}, "bader_charges_e": {"Sn119": 2.08, "N121": -1.27}, "homo_lumo_gap_eV": {"r²SCAN+rVV10": 3.87, "HSE06-D3(BJ)": 4.81}}, {"state": "the path's start", "is": "a minimum", "energy_eV": -1.65, "lengths_Å": {"H116–N121": 1.68, "Sn119–O115": 3.87, "O115–H116": 1.01, "Sn119–N121": 2.05}, "bonded_neighbours_Å": {"O115": "H116 1.01, Ge112 1.73", "H116": "O115 1.01", "Sn119": "N130 2.02, N121 2.05, N139 2.07, N148 2.07", "N121": "C120 1.47, C122 1.47, Sn119 2.05"}, "bader_charges_e": {"O115": -1.3, "H116": 0.67, "Sn119": 2.05, "N121": -1.27, "sum over the atoms from the gas": 0.22}, "gap_eV": {"r²SCAN+rVV10": 3.66, "HSE06-D3(BJ)": 4.76}, "dipole_e_Å": 0.81}, {"state": "the saddle", "is": "a saddle", "energy_eV": -1.36, "lengths_Å": {"H116–N121": 1.12, "Sn119–O115": 2.88, "O115–H116": 1.41, "Sn119–N121": 2.14}, "angles_deg": {"O115–H116–N121": 156, "Sn119–N121–H116": 90, "H116–O115–Sn119": 57, "N121–Sn119–O115": 57}, "bonded_neighbours_Å": {"O115": "Ge112 1.70", "H116": "N121 1.12", "Sn119": "N130 2.03, N139 2.07, N148 2.09, N121 2.14", "N121": "H116 1.12, C120 1.47, C122 1.47, Sn119 2.14"}, "bader_charges_e": {"O115": -1.26, "H116": 0.58, "Sn119": 2.06, "N121": -1.29}, "gap_eV": {"r²SCAN+rVV10": 3.43, "HSE06-D3(BJ)": 4.51}, "dipole_e_Å": 0.84}, {"state": "the path's end", "is": "a minimum", "energy_eV": -1.89, "lengths_Å": {"H116–N121": 1.02, "Sn119–O115": 2.03, "O115–H116": 2.09, "Sn119–N121": 2.4}, "bonded_neighbours_Å": {"O115": "Ge112 1.73, Sn119 2.03", "H116": "N121 1.02", "Sn119": "O115 2.03, N130 2.04, N148 2.11, N139 2.14, N121 2.40", "N121": "H116 1.02, C122 1.47, C120 1.48, Sn119 2.40"}, "bader_charges_e": {"O115": -1.26, "H116": 0.48, "Sn119": 2.18, "N121": -1.21}, "gap_eV": {"r²SCAN+rVV10": 3.08, "HSE06-D3(BJ)": 4.13}, "dipole_e_Å": 0.84}, {"state": "the surface after the step", "is": "a minimum", "lengths_Å": {"Sn119–O115": 1.98}, "bonded_neighbours_Å": {"O115": "Ge112 1.74, Sn119 1.98", "Sn119": "O115 1.98, N130 2.02, N148 2.06, N139 2.06"}, "bader_charges_e": {"O115": -1.25, "Sn119": 2.13}, "gap_eV": {"r²SCAN+rVV10": 3.36, "HSE06-D3(BJ)": 4.42}, "band_edges_from_the_vacuum_eV": {"r²SCAN+rVV10": {"highest_filled": -5.26, "lowest_empty": -1.9}, "HSE06-D3(BJ)": {"highest_filled": -5.93, "lowest_empty": -1.51}}, "dipole_e_Å": 0.78}, {"state": "the leaving gas", "is": "a molecule of C₂H₇N", "lengths_Å": {"H116–N121": 1.01}, "bonded_neighbours_Å": {"H116": "N121 1.01", "N121": "H116 1.01, C122 1.45, C120 1.45"}, "bader_charges_e": {"H116": 0.39, "N121": -1.14}, "homo_lumo_gap_eV": {"r²SCAN+rVV10": 5.13, "HSE06-D3(BJ)": 5.61}}]}, "structures": {"about": "Positions in Å of the reacting groups and the atoms that hold them, with the vacuum along +z. The slab is periodic in its plane, so two bonded atoms may be printed a cell apart. The minima and saddles are r²SCAN+rVV10's.", "the path's start": "Ge112 1.85 11.27 15.38; O115 0.75 11.09 16.70; H116 0.28 10.20 16.66; Sn119 0.64 7.27 17.28; C120 -0.87 8.70 15.15; N121 -0.58 8.76 16.58; C122 -1.78 9.08 17.35; H123 -1.25 9.67 14.81; H124 0.04 8.47 14.58; H125 -1.63 7.94 14.90; H126 -2.08 10.11 17.12; H127 -2.63 8.43 17.10; H128 -1.59 9.01 18.42; C129 0.87 6.42 20.17; N130 0.56 7.53 19.29; C131 0.94 8.81 19.84; H132 0.32 6.53 21.12; H133 0.55 5.47 19.73; H134 1.94 6.34 20.42; H135 0.34 9.03 20.74; H136 2.00 8.86 20.14; H137 0.76 9.62 19.13; C138 2.97 6.41 15.60; N139 2.51 7.54 16.42; C140 3.52 7.87 17.43; H141 3.85 6.73 15.03; H142 3.27 5.54 16.20; H143 2.20 6.10 14.88; H144 3.73 7.04 18.13; H145 3.21 8.74 18.01; H146 4.46 8.12 16.92; C147 0.54 4.20 16.92; N148 -0.19 5.46 16.70; C149 -1.58 5.33 17.13; H150 0.07 3.42 16.31; H151 0.52 3.87 17.97; H152 1.58 4.29 16.60; H153 -2.14 6.24 16.89; H154 -2.05 4.50 16.58; H155 -1.69 5.13 18.20", "the saddle": "Ge112 1.94 11.05 15.41; O115 1.10 10.43 16.75; H116 -0.10 9.76 16.45; Sn119 0.70 7.61 17.20; C120 -1.12 8.62 14.99; N121 -0.81 8.89 16.40; C122 -1.99 9.21 17.21; H123 -1.67 9.46 14.57; H124 -0.19 8.50 14.42; H125 -1.73 7.72 14.88; H126 -2.42 10.15 16.84; H127 -2.75 8.43 17.12; H128 -1.70 9.33 18.25; C129 0.69 6.88 20.09; N130 0.56 8.02 19.19; C131 1.17 9.22 19.73; H132 0.18 7.12 21.04; H133 0.21 5.99 19.68; H134 1.74 6.63 20.34; H135 0.62 9.52 20.64; H136 2.22 9.08 20.02; H137 1.12 10.04 19.01; C138 2.92 6.32 15.59; N139 2.55 7.56 16.28; C140 3.59 7.95 17.24; H141 3.77 6.53 14.94; H142 3.22 5.52 16.27; H143 2.10 5.96 14.96; H144 3.75 7.21 18.03; H145 3.35 8.92 17.69; H146 4.54 8.07 16.69; C147 0.49 4.55 17.16; N148 -0.21 5.78 16.76; C149 -1.63 5.67 17.10; H150 0.14 3.72 16.53; H151 0.29 4.28 18.21; H152 1.56 4.64 17.03; H153 -2.20 6.49 16.67; H154 -2.03 4.74 16.68; H155 -1.81 5.65 18.19", "the path's end": "Ge112 1.96 11.07 15.29; O115 0.90 10.55 16.56; H116 -1.01 10.78 17.38; Sn119 0.41 8.67 17.16; C120 -2.08 10.37 15.72; N121 -1.58 10.00 17.06; C122 -2.68 9.82 18.02; H123 -2.66 11.31 15.76; H124 -1.24 10.52 15.05; H125 -2.72 9.59 15.34; H126 -3.22 10.77 18.16; H127 -3.38 9.08 17.64; H128 -2.27 9.50 18.98; C129 -0.06 8.01 20.09; N130 0.40 9.03 19.17; C131 1.36 9.93 19.77; H132 -0.47 8.49 21.00; H133 -0.87 7.42 19.65; H134 0.73 7.32 20.42; H135 0.89 10.48 20.60; H136 2.24 9.41 20.18; H137 1.70 10.67 19.03; C138 2.52 6.72 15.81; N139 2.34 7.97 16.54; C140 3.30 8.05 17.65; H141 3.48 6.75 15.28; H142 2.52 5.83 16.46; H143 1.73 6.59 15.06; H144 3.09 7.33 18.46; H145 3.32 9.05 18.07; H146 4.31 7.83 17.27; C147 -0.12 5.78 17.46; N148 -0.61 6.90 16.64; C149 -2.07 6.89 16.62; H150 -0.18 4.84 16.89; H151 -0.71 5.66 18.37; H152 0.92 5.92 17.75; H153 -2.46 7.66 15.96; H154 -2.41 5.92 16.23; H155 -2.51 7.00 17.62"}, "run_times": ["search for the lowest product with the learned potential PET-MAD and D3(BJ), 5 runs (117 to 155 atoms): 473 to 1,161 s each on 16 vCPUs (AMD EPYC, Intel Xeon).", "first guesses at the step's saddles with the learned potential PET-MAD and D3(BJ), 5 runs (117 to 155 atoms): 321 to 790 s each on 16 vCPUs (AMD EPYC, Intel Xeon).", "relaxations with a learned potential, and not DFT, 6 runs (115 to 155 atoms): 29 to 67 s each on one shared H100.", "checks of the proposed structures with the learned potential PET-MAD and D3(BJ), 6 runs (117 to 155 atoms): 31 to 577 s each on 8 vCPUs (AMD EPYC, Intel Xeon).", "search for the step's paths with the learned potential PET-MAD and D3(BJ) (155 atoms): 6,912 s on 16 vCPUs (Intel Xeon).", "searches for saddles and their ends with a learned potential, and not DFT, 3 runs (155 atoms): 49 to 364 s each on one shared H100.", "search for paths from the adsorbed complex with the learned potential PET-MAD and D3(BJ) (155 atoms): 1,488 s on 8 vCPUs (Intel Xeon).", "single points of a molecule or a capped cluster in HSE06-D3(BJ), ωB97M-V, r²SCAN+rVV10, in a triple-zeta basis, in PySCF, 2 runs (6 to 10 atoms): 28 to 35 s each on 8 vCPUs (AMD EPYC).", "single points of a molecule or a capped cluster in HSE06-D3(BJ), ωB97M-V, r²SCAN+rVV10, in a triple-zeta basis, in PySCF (37 atoms): 465 s on 16 vCPUs (Intel Xeon)."]}